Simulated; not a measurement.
{"formula": "Zn5Ga8Al", "space_group": "I-4", "property": "orbital make-up of the electronic states", "method": {"name": "r²SCAN, with Löwdin's projections of the states", "program": "our DFT code", "known_error": "In our tests on 61 crystals, our DFT code and VASP agreed within 0.05 eV on a centre and 1 point on a share nine times in ten, but another choice of orbitals often changes a share by 10 to 60% of itself, and typically moves a centre by 0.1 eV, or by 0.3 for an early metal's d and 0.7 for a metal's p."}, "notes": ["Our DFT code projects the states on free atoms' orbitals, made orthogonal by Löwdin's method, and our own script averages over energy, so counts and shares are approximate.", "A shell's centre is the mean energy of the middle 80% of its filled states, over all its element's atoms, and its marks are the means around their 10% and 90% points. Its count includes its share of the bonds, so a formally empty shell has one too.", "In our tests against measurement (in arXiv:1505.05245 and arXiv:2007.11150), r²SCAN put the d states of Zn and Cd 1.6 to 3.2 eV too high.", "Energies are from the Fermi level, and states are counted down to −17 eV. A shell may have gaps between its marks, so its centre is a mean and needn't be a level. Weight in a distant band can pull a mark far out, and the centre too.", "Densities of states are of both spins, and are converged to about 5%, except beside narrow peaks and in dips. Those at the Fermi level are averaged over about 0.1 eV, so beside a steep edge they take in its tail.", "The rest of the states lies in shells that aren't named, such as most elements' outer s, or in no orbital, as between the atoms. Most metals' empty p shells aren't projected on, so their neighbours' counts and shares take in part of that weight."], "caution": "The crystal's structure or ground state is in some doubt; see the notes after the results.", "structure": {"cell": {"a": 8.369, "c": 6.905}, "sites": [["Zn", "2a", 0, 0, 0], ["Zn", "8g", 0.1532, 0.1043, 0.6072], ["Ga", "8g", 0.0526, 0.3326, 0.906], ["Ga", "8g", 0.1653, 0.1836, 0.2396], ["Al", "2c", 0, 0.5, 0.25]], "relaxed_in": "r²SCAN", "starting_structure": "a calculated one from the Alexandria database"}, "values": {"filled_shells": {"Zn 3d": {"electrons_per_atom": 10.0, "centre_eV": -7.83, "lower_mark_eV": -8.3, "upper_mark_eV": -7.4}, "Ga 4s": {"electrons_per_atom": 1.2, "centre_eV": -6.33, "lower_mark_eV": -10.2, "upper_mark_eV": -1.6}, "Ga 4p": {"electrons_per_atom": 2.4, "centre_eV": -3.93, "lower_mark_eV": -8.8, "upper_mark_eV": -0.8}, "Al 3p": {"electrons_per_atom": 1.9, "centre_eV": -4.37, "lower_mark_eV": -9.3, "upper_mark_eV": -1.0}}, "states_at_the_fermi_level_per_eV_per_atom": 0.28, "mean_states_per_eV_per_atom_in_ranges_from_the_fermi_level": {"−1.5 to 0 eV": 0.33, "−0.3 to 0 eV": 0.28, "0 to 0.3 eV": 0.27, "0 to 1.5 eV": 0.31}, "shares_at_the_fermi_level_percent": {"Ga 4p": 50, "Ga 4s": 21, "Al 3p": 6, "Zn 3d": 1, "the rest": 22}, "states_at_the_fermi_level_per_eV_per_atom_of_its_element": {"Zn 3d": 0.009, "Ga 4s": 0.1, "Ga 4p": 0.25, "Al 3p": 0.23}}, "ground_state": {"method": "r²SCAN", "program": "our DFT code", "energy_above_hull_meV_per_atom": 89, "magnetic_order": "none"}, "notes_on_the_results": {"notes": ["Within 1.5 eV of the Fermi level the density of states, per eV and atom and averaged over about 0.1 eV, is highest (0.41) at −1.10 eV. Within 1.5 eV of the Fermi level it is lowest (0.20) at −0.40 eV.", "The remaining notes are on the crystal's structure and ground state.", "The crystal's relaxation moved far from the starting structure."]}, "run_times": {"this_property": ["Our DFT code, r²SCAN single point with density of states (14 atoms, 7×7×7 k-mesh, 13×13×13 k-mesh for the density of states): 67 s on 16 vCPUs (AMD EPYC)."]}}